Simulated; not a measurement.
{"formula": "Tl2MnNpTe4", "space_group": "P2/m", "property": "plasma frequency and Fermi velocity", "method": {"name": "r²SCAN+rVV10", "program": "The DFT code and BoltzTraP2 26.3.1", "known_error": "In our tests on 28 metals, its plasma frequencies missed the measured ones by 13% in the median and were mostly too high, most of all in the magnets Fe and FeSn, at 1.7 and 2.6 times the measured."}, "notes": ["BoltzTraP2 interpolated the bands from 588 irreducible k-points. The sums over the Fermi surface are at 300 K, without spin–orbit coupling. The plasma frequency is Drude's, unscreened. All electrons are taken to have one mean free path λ, which isn't calculated. Correlations that make electrons heavier are left out.", "In reality an actinide's 5f bands are much changed by spin–orbit coupling and by correlation, which are left out, so these figures are only a rough guide wherever those bands reach the Fermi level.", "These are the figures of the magnetic order that is given, and can change much with that order.", "The remaining notes are on the crystal's structure and ground state.", "A partly filled 5f shell has several states in r²SCAN, and a calculation can end in one that is up to 0.1 eV per atom above the lowest, with another gap and another ranking of the magnetic orders. In our tests, r²SCAN's volumes for metals with moments on uranium, plutonium or americium ran from 6% too small to 15% too large.", "The ground state's moments on neptunium are the spins alone, without the orbital moments that spin–orbit coupling brings. The real moments on neptunium, and their order, may be quite different, and in many such metals they vanish.", "DFT can miss strong correlation in the 5f bands of neptunium, so the real states at the Fermi level may be quite different.", "r²SCAN+rVV10 can give a metal moments that are too large, or that the real one lacks, and can choose the wrong order."], "caution": "Some of these results are doubtful; see the notes after them.", "values": {"plasma_frequency_eV": 0.58, "rms_fermi_velocity_1e5_m_per_s": 1.73, "resistivity_times_mean_free_path_1e-16_ohm_m2": 293, "lowest_plasma_frequency_eV": 0.5, "highest_plasma_frequency_eV": 0.64, "resistivity_times_mean_free_path_along_best_axis_1e-16_ohm_m2": 251, "resistivity_times_mean_free_path_along_worst_axis_1e-16_ohm_m2": 344, "spin_polarisation_of_current_percent": 60}, "structure": {"cell": {"a": 7.396, "b": 4.347, "c": 8.438, "beta": 107.21}, "sites": [["Tl", "1a", 0, 0, 0], ["Tl", "1e", 0.5, 0.5, 0], ["Mn", "1f", 0, 0.5, 0.5], ["Np", "1g", 0.5, 0, 0.5], ["Te", "2m", 0.2246, 0, 0.7028], ["Te", "2n", 0.2533, 0.5, 0.2854]], "relaxed_in": "r²SCAN+rVV10", "starting_structure": "a calculated one from the Alexandria database"}, "ground_state": {"method": "r²SCAN+rVV10", "program": "dft", "energy_above_hull_meV_per_atom": 51, "magnetic_order": "ferromagnetic"}, "notes_on_the_results": {"notes": ["The plasma frequency is 0.64 eV along b, 0.58 at 11° from the normal to the ab plane and 0.50 at 11° from a, with a root mean square of 0.58.", "The resistivity times λ is 251 × 10⁻¹⁶ Ω m² along b, 298 at 9° from c and 344 at 9° from the normal to the bc plane, with a harmonic mean of 293.", "The mean plasma frequency is 0.51 eV for the majority spin and 0.26 eV for the minority spin, which add in squares. In these sums the two spins have 0.13 and 0.01 states per eV and atom, with root-mean-square velocities of 1.60 and 3.12 × 10⁵ m/s. With one relaxation time, the current's spin polarisation is 60%, in favour of the majority spin.", "In this method it has few carriers, whose number rests on a slight overlap of the bands, so these figures are only rough.", "The remaining notes are on the crystal's structure and ground state.", "The gap depends on the magnetic order: on the k-points of the final runs in r²SCAN+rVV10, an order with opposed spins at +6.5 meV per Mn or Np atom has a gap of about 0.3 eV, where the given order has none.", "The ground state's bands, in r²SCAN+rVV10, touch or overlap only slightly, and that functional can close a real gap.", "Spin–orbit coupling takes the ground state's density of states at the Fermi level from 0.15 to 0.20 per eV per atom."]}, "run_times": {"this_property": ["r²SCAN+rVV10 single point with band energies, 5 runs (8 atoms, 336 k-points, spin-polarised): from 6.7 min (bands at 225 k-points) to 12 min (bands at 84 k-points) on 16 vCPUs (Intel Xeon), summing to 44 min.", "BoltzTraP2, band interpolation and Boltzmann transport, 3 runs (8 atoms, 6 bands): from 2 s (84 irreducible k-points) to 3 s (588 irreducible k-points) on 4 vCPUs (AMD EPYC), summing to 8 s.", "Together these used 12 vCPU-hours."]}}